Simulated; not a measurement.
{"formula": "BP", "space_group": "P6_3mc", "property": "Pockels effect", "method": {"name": "r²SCAN perturbation theory for χ⁽²⁾, the Raman tensors, the Born charges and the vibrations at Γ, in a clamped cell at 0 K and at low optical frequency", "program": "The DFT code, with our own scripts for combining those by Veithen, Gonze and Ghosez's formula", "known_error": "In our tests on three crystals whose gaps in r²SCAN are under 1.5 eV, CdSe's r was 0.9 times the measured one, GaAs's 1.4 times, and CuCl's had the wrong sign."}, "notes": ["r is in Voigt's notation, with x along a and z along c. Symmetry gives the entries that aren't listed, and all change sign in the inverted crystal.", "Each largest value is over all polarisations of the light and directions of the field. The field's sense, which isn't given, is the one that makes r positive, and its parts' signs follow that.", "A field E changes the refractive index n by −n³rE/2.", "The remaining notes are on the crystal's structure and ground state.", "A real form can lie above another if it is made at high pressure or temperature. DFT can also misrank two forms, as r²SCAN puts rutile above anatase, and hcp Co above bcc.", "The gap in r²SCAN is typically 20 to 30% too narrow, by our tests."], "structure": {"cell": {"a": 3.191, "c": 5.295}, "sites": [["B", "2b", "1/3", "2/3", 0], ["P", "2b", "1/3", "2/3", 0.3742]], "relaxed_in": "r²SCAN", "starting_structure": "a calculated one from the Materials Project"}, "values": {"largest_r_pm_per_V": 0.2, "largest_n3r_pm_per_V": 5.16, "largest_n3r_over_the_permittivity_along_the_field_pm_per_V": 0.59, "of_the_largest_r": {"light_polarised": "at θ = 64° from z, at any φ", "field": "at θ = 41° from z and at the light's φ", "electrons_part_pm_per_V": 0.24, "ions_part_pm_per_V": -0.03, "clamped_permittivity_along_the_field": 8.89, "vibrations_that_give_most": [{"frequency_cm-1": 815, "part_pm_per_V": -0.03, "kinetic_energy": "74% on B and 26% on P"}]}, "r_pm_per_V": {"r13": -0.2, "r51": -0.17, "r33": 0.03}, "electrons_parts_pm_per_V": {"r13": -0.25, "r51": -0.24, "r33": 0.25}, "ions_parts_pm_per_V": {"r13": 0.05, "r51": 0.07, "r33": -0.22}, "refractive_indices_for_light_polarised": {"across c": 2.916, "along c": 3.004}}, "measured": ["Measured on BP (F-43m): refractive index 3.32 (at 488 nm, 298 K, Brewster angle).", "Measured on BP (F-43m): refractive index 3.25 (at 589 nm).", "Measured on BP (F-43m): refractive index 3 (at 632.8 nm, 298 K, Brewster angle).", "Measured on BP (zincblende, F-43m): refractive index 3.1 (visible range).", "Measured on BP (F-43m): refractive index 3.26 (at 514.5 nm, 298 K, Brewster angle).", "Measured on BP (F-43m): refractive index 3.1 (at 589 nm)."], "ground_state": {"method": "r²SCAN", "program": "dft", "energy_above_hull_meV_per_atom": 14, "magnetic_order": "none"}, "notes_on_the_results": {"notes": ["The electrons' response keeps r²SCAN's own gap, which is about 1.4 eV on its k-mesh, though a mesh can miss the band edges. The cell is clamped, as above its acoustic resonances, so the part that a piezoelectric strain adds is left out.", "The product n³r is largest for about the same light and field as r.", "The ratio of n³r to the clamped permittivity along the field is largest for about the same light and field as n³r.", "The remaining notes are on the crystal's structure and ground state.", "The crystal lies 14 meV per atom above another structure of this formula, a measured one (COD 1541726) in space group F-43m."]}, "run_times": {"this_property": ["r²SCAN DFPT Raman tensors and χ⁽²⁾ with their ground state (4 atoms, 245 k-points, 1,568-point k-mesh for the field's response in a reduced basis): 46 s on 16 vCPUs (AMD EPYC).", "r²SCAN DFPT Γ-point phonons, permittivity and Born charges with their ground state (4 atoms, 405 k-points, 600-point k-mesh for the field's response in a reduced basis): 21 s on 4 vCPUs (AMD EPYC).", "Together these used 14 vCPU-minutes."]}}